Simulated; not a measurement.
{"reaction": "CoCp(CO)2 → CoCp(CO) + CO", "what": "Loss of CO from dicarbonyl(cyclopentadienyl)cobalt as a neutral molecule, in the gas", "ligands": {"Cp": "cyclopentadienyl", "CO": "carbonyl"}, "about": "Each species is calculated as one uncharged molecule in vacuum, in its lowest form found, whatever its form in a real solid, liquid or vapour. Molecules are chosen to fill series, and some have never been made.", "series": ["Loss of CO from MCp(CO)2 as a neutral molecule, in the gas", "Loss of L from CoCp(CO)L as a neutral molecule, in the gas", "Loss of CO from Co(CO)2Z as a neutral molecule, in the gas", "Loss of CO from CoCp(CO)Z (Z neutral) as a neutral molecule, in the gas"], "method": {"program": "The DFT code, in Gaussian basis sets, with all electrons and scalar relativity (X2C).", "structures": "Shapes, conformers and spins were searched with the learned potential OrbMol-v2. The lowest few of each spin were then relaxed in PBE0-D3(BJ), which also gave the harmonic vibrations. That used x2c-TZVPPall on C and H, and the energies' basis on other atoms.", "energies": "Single points on those structures, each with a search for lower electronic states, in x2c-TZVPPall (quadruple zeta from K on) with added diffuse functions, and with no counterpoise correction. Open shells are unrestricted, and so is a singlet where that lowers it. Each species has the spin that is lowest in ωB97M-V, which is the main method. ωB97M(2) is a double hybrid. Its second-order term can fail badly for a partly filled d shell, above all in the first row.", "CCSD(T)": "On restricted Hartree–Fock orbitals, in x2c-TZVPPall, plus MP2's change on going to x2c-QZVPPall with added diffuse functions. Hf to Hg instead have cc-pwCVTZ-PP and cc-pwCVQZ-PP, with core potentials. The valence is correlated, with any shells just under it, and the rest is frozen. It isn't extrapolated to a complete basis.", "thermal_terms": "An ideal gas at 1 bar, of rigid rotors with PBE0-D3(BJ)'s unscaled harmonic vibrations. The entropy of modes under about 100 cm⁻¹ is damped by Grimme's formula. Only one conformer counts, so entropies and free energies of floppy molecules are rough. All the methods share these terms, and the spin–orbit shift.", "charges_and_bond_orders": "Intrinsic charges and spin populations come from the DFT code's own form of intrinsic atomic orbitals, and bond orders are Wiberg–Mayer indices in similar orbitals.", "spin_orbit_coupling": "Only degenerate radicals' first-order lowering is counted, from their PBE0 orbitals, or for a free atom from the DFT code's built-in PBE atom."}, "check_against_measurements": "On 25 measured binding enthalpies of neutral ligands (mostly CO on transition metals, and amines and ethers on group 13), ωB97M-V is off by a mean of 13 kJ/mol (12%), and misses the marks that were set beforehand. Its changes between like molecules are 52% off, and 23 of the 27 clear ones have the right sign. The other methods' mean errors are PBE0-D3(BJ) 14% (a miss), r²SCAN-D4 17% (a miss), ωB97M(2) 27% (a miss), CCSD(T) 9.9% on 18. CCSD(T)'s leaves out 2 cases with a free Cu atom or opposed spins, withheld by a rule made after this check showed that such values can be far off.", "check_of_the_search": "Of 139 random reactions that were searched again, with 2.5 times the effort and other random starts, 0 of 263 species and 2 of 32 saddles came out over 4 kJ/mol lower. The largest fall in a barrier was 41 kJ/mol (13%). The reaction enthalpies moved by a mean of 0.1 kJ/mol (0.04%). That leaves out 1 whose repeat hadn't ended.", "doubts": ["Some of these results are doubtful; see the notes after them."], "products_less_reactants": {"enthalpy_at_298_K_kJ_per_mol": {"ωB97M-V": 111.3, "PBE0-D3(BJ)": 135.3, "r²SCAN-D4": 191.5, "ωB97M(2)": 299.4, "CCSD(T)": 177.3}, "agreement": "The 5 values agree on its sign. They span 188 kJ/mol, or 169% of ωB97M-V's.", "its_parts_kJ_per_mol": {"ωB97M-V electronic energy": 121.2, "spin–orbit shift": 0.0, "PBE0-D3(BJ) zero-point energy": -14.1, "heating to 298 K": 4.2}, "PBE0-D3(BJ)_entropy_at_298_K_J_per_mol_K": 165, "ωB97M-V_Gibbs_energy_at_1_bar_kJ_per_mol": {"298 K": 62, "500 K": 28, "700 K": -6}, "D3(BJ)_dispersion's_part_of_PBE0's_value_kJ_per_mol": 8.4}, "the_broken_bond_in_PBE0-D3(BJ)": {"ligand": "CO", "distances_Å": {"Co–C": 1.723}, "bond_order": 0.96, "relaxed_force_constant_N_per_m": 355, "ligand's_intrinsic_charge_e": -0.13, "ligand's_Bader_charge_e": -0.19, "electronic_energy_to_part_the_unrelaxed_fragments_kJ_per_mol": 166, "their_relaxation_afterwards_kJ_per_mol": {"the rest": -19, "the ligand": -2}}, "ceilings_on_the_rate": {"method": "A rough ceiling, as no path was searched: the equilibrium constant, times the rate at which the two products would rejoin if every collision of hard spheres 5 Å across did so, and at most kT/h. A barrier to rejoining, a change of spin or the need to line up makes the real rate lower, perhaps by powers of ten. It's the forward rate alone, in the high-pressure limit, so a small molecule at a reactor's pressure can be far slower, and a surface far faster. The rates aren't checked against measurements, and an error of 10 kJ/mol changes one 8-fold at 300 °C. The methods share their entropies, whose error can be tenfold too, and isn't in the spread.", "200 °C": {"log10_of_the_rate_per_s": {"ωB97M-V": 6.3, "PBE0-D3(BJ)": 3.7, "r²SCAN-D4": -2.5, "ωB97M(2)": -14.5, "CCSD(T)": -1.0}, "spread_across_methods_in_powers_of_ten": 20.8, "in_ωB97M-V": {"set_by": "the products' parting", "ΔH_kJ_per_mol": 111, "log10_of_the_prefactor_of_exp(−ΔH/RT)_per_s": 18.6}}, "300 °C": {"log10_of_the_rate_per_s": {"ωB97M-V": 8.4, "PBE0-D3(BJ)": 6.2, "r²SCAN-D4": 1.1, "ωB97M(2)": -8.7, "CCSD(T)": 2.4}, "spread_across_methods_in_powers_of_ten": 17.1, "in_ωB97M-V": {"set_by": "the products' parting", "ΔH_kJ_per_mol": 110, "log10_of_the_prefactor_of_exp(−ΔH/RT)_per_s": 18.5}}, "400 °C": {"log10_of_the_rate_per_s": {"ωB97M-V": 9.9, "PBE0-D3(BJ)": 8.0, "r²SCAN-D4": 3.7, "ωB97M(2)": -4.7, "CCSD(T)": 4.8}, "spread_across_methods_in_powers_of_ten": 14.6, "in_ωB97M-V": {"set_by": "the products' parting", "ΔH_kJ_per_mol": 110, "log10_of_the_prefactor_of_exp(−ΔH/RT)_per_s": 18.4}}}, "species": [{"species": "CoCp(CO)2", "name": "dicarbonyl(cyclopentadienyl)cobalt", "formula": "C7H5CoO2", "spin": "singlet", "spins_tried": ["singlet", "triplet"], "starts_relaxed": {"by the learned potential": 50, "by DFT, until clearly higher": 2}, "in_PBE0-D3(BJ)": {"bonds_to_the_centre": [{"ligand": "Cp", "count": 1, "binds": "by 5 of its 5 possible donor atoms", "distances_Å": {"Co–C": [2.056, 2.057, 2.091, 2.091, 2.095]}, "sum_of_those_bonds'_orders": 1.05, "ligand's_intrinsic_charge_e": -0.39}, {"ligand": "CO", "count": 2, "distances_Å": {"Co–C": 1.723}, "bond_order": 0.96, "relaxed_force_constant_N_per_m": 355, "ligand's_intrinsic_charge_e": -0.13}], "angles_degrees": {"C–Co–C": [92], "C–Co–Cp": [134]}, "centre's_charge_e": {"intrinsic": 0.65, "Bader": 0.6}, "dipole_moment_D": 2.56, "highest_filled_level_eV": -6.1, "orbital_gap_eV": 5.17, "zero_point_energy_kJ_per_mol": 269.0, "entropy_at_298_K_J_per_mol_K": 398, "strongest_harmonic_infrared_bands_[cm⁻¹,km/mol]": [[593, 52], [654, 51], [834, 55], [2087, 944], [2136, 938]], "atoms_Å": "Co 0.000 0.000 0.000; C -1.150 1.119 -1.347; C -1.417 1.490 -0.008; C -1.942 0.355 0.690; C -1.950 -0.727 -0.202; C -1.431 -0.263 -1.454; H -0.755 1.755 -2.122; H -1.272 2.471 0.416; H -2.244 0.336 1.725; H -2.260 -1.736 0.017; H -1.298 -0.868 -2.337; C 1.100 -1.248 -0.450; O 1.823 -2.078 -0.754; C 1.120 0.678 1.120; O 1.857 1.135 1.864"}}, {"species": "CoCp(CO)", "name": "carbonyl(cyclopentadienyl)cobalt", "formula": "C6H5CoO", "spin": "triplet", "⟨S²⟩_in_ωB97M-V": 2.032, "spins_tried": ["singlet", "triplet"], "electronic_energies_of_other_low_spins_over_this_one_kJ_per_mol": {"broken-symmetry singlet (a mixture of spins, with ⟨S²⟩ = 0.99 in ωB97M-V)": {"ωB97M-V": 54.7, "PBE0-D3(BJ)": 51.3, "r²SCAN-D4": 46.6, "ωB97M(2)": 26.5}}, "starts_relaxed": {"by the learned potential": 46, "by DFT, until clearly higher": 2}, "in_PBE0-D3(BJ)": {"bonds_to_the_centre": [{"ligand": "Cp", "count": 1, "binds": "by 5 of its 5 possible donor atoms", "distances_Å": {"Co–C": [2.099, 2.143, 2.143, 2.21, 2.21]}, "sum_of_those_bonds'_orders": 0.86, "ligand's_intrinsic_charge_e": -0.66}, {"ligand": "CO", "count": 1, "distances_Å": {"Co–C": 1.77}, "bond_order": 0.97, "relaxed_force_constant_N_per_m": 302, "ligand's_intrinsic_charge_e": -0.18}], "angles_degrees": {"C–Co–Cp": [139]}, "centre's_charge_e": {"intrinsic": 0.84, "Bader": 0.7}, "centre's_intrinsic_spin_population": 1.93, "dipole_moment_D": 1.11, "highest_filled_level_eV": -6.14, "orbital_gap_eV": 4.41, "zero_point_energy_kJ_per_mol": 241.5, "entropy_at_298_K_J_per_mol_K": 366, "strongest_harmonic_infrared_bands_[cm⁻¹,km/mol]": [[529, 24], [806, 78], [815, 26], [1028, 41], [2118, 1135]], "atoms_Å": "Co 0.000 0.000 0.000; C -2.056 0.420 0.051; C -1.774 -0.519 1.085; C -1.314 -1.710 0.483; C -1.310 -1.521 -0.924; C -1.768 -0.213 -1.192; H -2.470 1.408 0.183; H -1.896 -0.351 2.144; H -1.008 -2.604 1.003; H -1.001 -2.246 -1.661; H -1.885 0.229 -2.170; C 1.683 -0.542 -0.069; O 2.734 -0.984 -0.126"}}, {"species": "CO", "name": "carbon monoxide", "formula": "CO", "smiles": "[C-]#[O+]", "spin": "singlet"}], "notes_on_the_results": {"doubts": ["ωB97M-V is 40% from this reaction's measured enthalpy, which is 184 kJ/mol by the data of Luo, Bond Dissociation Energies, CRC Handbook of Chemistry and Physics (2010), Tables 2 to 4. Either may be at fault.", "ωB97M-V's reaction energy is 66 kJ/mol below CCSD(T)'s 187 (both electronic), so the main value is unsure.", "The reaction energy by ωB97M(2) lies 108 kJ/mol outside the range of ωB97M-V, PBE0-D3(BJ) and r²SCAN-D4. Either side may be wrong, as where one determinant describes a species badly.", "CCSD(T) is unsure for CoCp(CO)2, whose T1 diagnostic is 0.043.", "CCSD(T) is unsure for CoCp(CO), whose T1 diagnostic is 0.040."]}, "run_times": ["search over shapes, conformers and spins, with the learned potential OrbMol-v2, 3 runs (2 to 15 atoms): 11 to 90 s each on 4 vCPUs (AMD EPYC, Intel Xeon).", "PBE0-D3(BJ) relaxations and vibrations, in the DFT code, 2 runs (13 to 15 atoms): 288 to 352 s each on 8 vCPUs (AMD EPYC).", "single points in four functionals, with PBE0's charges and bond orders, in the DFT code, 3 runs (13 to 15 atoms): 175 to 320 s each on 8 vCPUs (AMD EPYC).", "PBE0-D3(BJ) relaxations and vibrations, in the DFT code (2 atoms): 6 s on 4 vCPUs (AMD EPYC).", "single points in four functionals, with PBE0's charges and bond orders, in the DFT code (2 atoms): 9 s on 4 vCPUs (AMD EPYC).", "CCSD(T) in a triple-zeta basis, and MP2 in a quadruple-zeta one, in the DFT code (15 atoms): 479 s on 16 vCPUs (AMD EPYC).", "CCSD(T) in a triple-zeta basis, and MP2 in a quadruple-zeta one, in the DFT code, in which at least one calculation stopped for want of memory (13 atoms): 316 s on 16 vCPUs (AMD EPYC).", "CCSD(T) in a triple-zeta basis, and MP2 in a quadruple-zeta one, in the DFT code (13 atoms): 749 s on 32 vCPUs (AMD EPYC).", "CCSD(T) in a triple-zeta basis, and MP2 in a quadruple-zeta one, in the DFT code (2 atoms): 3 s on 4 vCPUs (AMD EPYC).", "PBE0-D3(BJ) single points of the two unrelaxed fragments, in the DFT code (13 atoms): 13 s on 4 vCPUs (AMD EPYC)."]}